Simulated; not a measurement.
{"formula": "LaSc2Fe9", "space_group": "R-3m", "property": "magnetic ground state among collinear orders", "method": {"name": "r²SCAN", "program": "dft", "known_error": "On metals of V to Ni other than oxides and halides in our tests, it told rightly whether a magnet has a net moment or is an antiferromagnet in 82 of 96, made strong magnets' net moments 14% too large on average, and gave moments to 13 of 22 that have no magnetic order. Its competing phases and elements may have used any of our builds. Put on one zero, their energies agreed within 0.13 meV per atom in nine of ten, but about one magnetic run in fifty ended in another state."}, "notes": ["The moments are spins alone, and a site's is that within a sphere whose radius is about 0.4 of its atom's shortest bond.", "A label such as Fe1 counts that element's sites, in the structure's order.", "Moments that are too large can reverse the polarisation's sign, as they do in iron.", "r²SCAN puts the magnetic metals Cr, Fe and Co too low in energy beside many of their compounds, so one that has been made can seem unstable, most of all where that element is among its competing phases.", "In our tests r²SCAN made most magnetic metals' net moments too large, a few by over half. A weak moment can be several times too large, and even a large one may not be real."], "caution": "Some of these results are doubtful; see the notes after them.", "values": {"magnetic_order": "ferrimagnetic", "kind_of_order_is_decided_in_this_method": true, "net_moment_μB_per_formula_unit": 19.03, "magnetisation_T": 1.23, "site_moments_μB": {"La": -0.31, "Sc": -0.7, "Fe1": 2.37, "Fe2": 2.72, "Fe3": 2.61}, "spin_polarisation_at_fermi_level_percent": -53, "list_of_orders": [{"order": "parallel spins on Fe1, Fe2 and Fe3 with Sc opposed", "energy_meV_per_magnetic_atom": 0}, {"order": "spins opposed in none of the Fe1–Fe3 pairs at 2.46 Å, none of the Fe3–Fe3 pairs at 2.53 Å, half of the Fe2–Fe3 pairs at 2.55 Å and all of the Fe1–Fe2 pairs at 4.07 Å", "energy_meV_per_magnetic_atom": 82}, {"order": "spins opposed in none of the Fe1–Fe3 pairs at 2.46 Å, none of the Fe3–Fe3 pairs at 2.53 Å, half of the Fe2–Fe3 pairs at 2.55 Å and none of the Fe1–Fe2 pairs at 4.07 Å", "energy_meV_per_magnetic_atom": 88}, {"order": "spins opposed in all of the Fe1–Fe3 pairs at 2.46 Å, none of the Fe3–Fe3 pairs at 2.53 Å, half of the Fe2–Fe3 pairs at 2.55 Å and all of the Fe1–Fe2 pairs at 4.07 Å", "energy_meV_per_magnetic_atom": 236}]}, "structure": {"cell": {"a": 5.061, "c": 24.374}, "sites": [["La", "3a", 0, 0, 0], ["Sc", "6c", 0, 0, 0.1442], ["Fe", "3b", 0, 0, 0.5], ["Fe", "6c", 0, 0, 0.333], ["Fe", "18h", 0.1665, 0.8335, 0.2477]], "relaxed_in": "r²SCAN", "starting_structure": "a guess, made by putting other elements into a known structure and scaling its cell"}, "ground_state": {"method": "r²SCAN", "program": "dft", "energy_above_hull_meV_per_atom": 69}, "notes_on_the_results": {"notes": ["By their coarse meshes of k-points, the list's energies can be several meV off.", "The polarisation is averaged over about 0.1 eV, and is negative since it favours the minority spin.", "This is the lowest state found from 20 collinear starts. The list's distances and energies, per Fe, are from rougher runs with fewer k-points, on the structure relaxed from parallel spins. With the two compared states relaxed and with the full k-points, the best other state whose large spins aren't parallel lies 73 meV per Fe higher. The list leaves out further states, from +131 up."]}}